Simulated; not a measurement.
{"material": "amorphous Fe₆₅Al₂₀B₁₅", "nominal_atomic_percent": {"Al": 20.0, "B": 15.0, "Fe": 65.0}, "how_its_cells_were_made": "The learned potential PET-OMat-S 1.0 cooled 4 melts of about 100 atoms (starting temperature 2400 to 2600 K) at 67 to 72 K/ps, with its pressure corrected to DFT's, to 45% of their starting temperature, and then to 300 K in a few ps. VASP, in r²SCAN at one k-point, with collinear spin from a ferromagnetic start, then relaxed each glass's atoms and volume at 0 K. So fast a quench leaves more disorder than a real glass has, and the composition may really crystallise or unmix.", "cell": "Number 2 of 4. One cell's values scatter about the glass's.", "atoms_in_the_cell": {"Al": 21, "B": 15, "Fe": 67}, "structure": {"method": "A learned potential's quench, relaxed in r²SCAN by VASP.", "cubic_cell_side_angstrom": 10.567, "positions_angstrom": {"Al": [[6.92, 1.26, 1.85], [3.0, 10.05, 10.11], [9.9, 1.28, 1.55], [4.26, 2.78, 6.28], [6.65, 5.93, 7.88], [3.68, 8.61, 1.93], [2.55, 9.51, 6.38], [0.26, 6.96, 8.89], [4.16, 1.13, 1.19], [2.6, 6.03, 9.02], [7.87, 6.54, 5.57], [8.12, 3.62, 4.81], [9.03, 5.25, 9.53], [10.32, 5.62, 6.6], [7.59, 9.78, 9.05], [0.65, 6.77, 2.4], [0.34, 7.78, 4.74], [6.21, 8.0, 3.61], [0.79, 1.17, 3.7], [1.27, 0.22, 8.21], [2.44, 6.77, 6.32]], "B": [[1.95, 2.4, 7.96], [7.68, 6.7, 1.5], [1.91, 4.0, 0.29], [5.08, 5.1, 0.96], [5.67, 4.04, 4.05], [5.67, 3.57, 10.45], [3.03, 0.93, 3.24], [7.64, 10.21, 6.82], [8.0, 0.91, 10.4], [9.4, 3.09, 9.04], [4.82, 9.72, 6.64], [6.9, 2.66, 6.58], [4.41, 2.39, 9.85], [7.42, 8.37, 1.48], [0.04, 9.34, 1.05]], "Fe": [[7.92, 1.74, 8.33], [6.56, 8.41, 6.82], [7.88, 2.94, 10.56], [6.47, 10.21, 5.1], [1.97, 1.93, 10.07], [0.7, 5.62, 0.29], [5.93, 0.85, 7.16], [10.44, 2.17, 7.46], [2.34, 4.63, 2.58], [9.47, 10.36, 7.59], [5.81, 3.29, 8.34], [6.31, 1.95, 4.49], [5.66, 7.07, 1.25], [1.58, 8.03, 0.33], [8.65, 7.59, 7.92], [1.92, 1.44, 6.13], [7.16, 5.57, 3.3], [5.97, 1.16, 9.85], [3.16, 6.16, 1.0], [1.93, 4.08, 6.66], [3.25, 3.68, 8.87], [7.72, 9.88, 3.01], [10.28, 9.58, 3.02], [3.63, 4.78, 4.87], [4.29, 2.63, 3.26], [10.43, 9.28, 9.58], [0.27, 8.51, 7.07], [8.69, 9.04, 5.35], [0.12, 10.44, 5.56], [10.44, 3.38, 0.39], [4.17, 7.83, 10.08], [4.32, 8.63, 5.0], [8.66, 9.82, 0.81], [1.98, 2.3, 1.86], [8.41, 1.35, 6.01], [2.2, 8.43, 8.53], [8.49, 3.93, 7.35], [8.85, 1.26, 3.79], [8.74, 7.61, 3.14], [5.9, 9.65, 0.75], [4.02, 0.62, 5.17], [6.18, 4.41, 5.94], [4.26, 5.14, 7.25], [5.07, 9.68, 8.78], [6.06, 3.61, 2.01], [3.78, 3.58, 0.85], [6.94, 7.55, 9.86], [9.96, 1.18, 9.68], [4.39, 7.64, 7.66], [1.27, 5.32, 4.61], [9.43, 7.5, 0.44], [5.03, 10.45, 3.14], [0.15, 3.57, 2.88], [2.91, 7.02, 3.76], [9.54, 5.45, 4.02], [9.18, 5.32, 1.59], [4.92, 5.56, 9.59], [8.38, 3.28, 2.38], [7.04, 5.17, 0.35], [2.2, 9.61, 3.87], [3.72, 1.14, 8.2], [2.28, 2.92, 4.38], [4.71, 5.58, 2.93], [10.48, 3.09, 5.26], [5.26, 6.54, 5.44], [1.77, 10.44, 1.64], [0.73, 4.05, 8.79]]}}, "density": {"method": "The volume that VASP's r²SCAN gave after the learned potential's quench.", "known_error": "Against 31 measured amorphous metals it was 3% high on average, and its root-mean-square error in a change was 9%.", "g_per_cm3": 6.29}}